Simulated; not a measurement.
{"formula": "Na2Tm2B2TeO10", "space_group": "P2_1/c", "property": "electric field gradients and quadrupole couplings", "method": {"name": "r²SCAN", "program": "our DFT code", "known_error": "In our tests on 74 crystals, 83 quadrupole couplings of various elements lay typically 10% from the measured ones, and within 25% four times in five, though small ones can be far off."}, "notes": ["The gradients are for atoms at rest. Vzz is the tensor's principal value of largest size. A coupling is the size of eQVzz/h, for the isotope's tabulated quadrupole moment Q (Stone, IAEA, INDC(NDS)-0833, 2021). A site's number counts its element's sites in the structure's order.", "Spin–orbit coupling is left out, which can move the gradients at and beside Te. In our tests it moved some heavy elements' by next to nothing, and Bi's in Bi₂Se₃ by over half.", "Any hyperfine field from the 4f moments of Tm is left out.", "The remaining notes are on the crystal's structure and ground state.", "Tm is calculated as trivalent, with its 4f electrons held in the core, so their moment and levels are left out. Its PAW file is pslibrary's, regenerated with an added f projector that was set by agreement with VASP.", "Tm's empty 4f level may really lie below the conduction band, and narrow the gap.", "The gap in r²SCAN is usually too narrow, unless a real 4f level lies inside it.", "The ground state's values with spin–orbit coupling are our DFT code's without it, plus the changes that VASP finds in r²SCAN, since our DFT code can't add it with our PAW files that hold 4f electrons in the core."], "caution": "Some of these results are doubtful; see the notes after them.", "structure": {"cell": {"a": 6.253, "b": 9.816, "c": 6.658, "beta": 103.54}, "sites": [["Na", "4e", 0.4153, 0.1108, 0.83], ["Tm", "4e", 0.1264, 0.6664, 0.0225], ["B", "4e", 0.3373, 0.0999, 0.3725], ["Te", "2a", 0, 0, 0], ["O", "4e", 0.0041, 0.1516, 0.8211], ["O", "4e", 0.1621, 0.6168, 0.3623], ["O", "4e", 0.1959, 0.0611, 0.4904], ["O", "4e", 0.2915, 0.0629, 0.1614], ["O", "4e", 0.4778, 0.6715, 0.0521]], "relaxed_in": "r²SCAN", "starting_structure": "a measured one from the Crystallography Open Database"}, "values": {"sites": {"Na": {"Vzz_1e21_V_per_m2": -1.03, "asymmetry": 0.27, "isotope": "23Na", "quadrupole_coupling_size_MHz": 2.59, "highest_NQR_line_MHz": 1.31}, "Tm": {"Vzz_1e21_V_per_m2": null}, "B": {"Vzz_1e21_V_per_m2": 2.69, "asymmetry": 0.42, "Vzz_axis": "at 89° to its shortest bond (to O)", "isotope": "11B", "quadrupole_coupling_size_MHz": 2.64, "highest_NQR_line_MHz": 1.36}, "Te": {"Vzz_1e21_V_per_m2": 15.5, "asymmetry": 0.3}, "O1": {"Vzz_1e21_V_per_m2": 10.6, "asymmetry": 0.08, "isotope": "17O", "quadrupole_coupling_size_MHz": 6.57, "highest_NQR_line_MHz": 1.97}, "O2": {"Vzz_1e21_V_per_m2": 11.5, "asymmetry": 0.13, "isotope": "17O", "quadrupole_coupling_size_MHz": 7.15, "highest_NQR_line_MHz": 2.14}, "O3": {"Vzz_1e21_V_per_m2": -6.07, "asymmetry": 0.82, "isotope": "17O", "quadrupole_coupling_size_MHz": 3.76, "highest_NQR_line_MHz": 1.02}, "O4": {"Vzz_1e21_V_per_m2": 9.57, "asymmetry": 0.44, "isotope": "17O", "quadrupole_coupling_size_MHz": 5.92, "highest_NQR_line_MHz": 1.72}, "O5": {"Vzz_1e21_V_per_m2": -5.49, "asymmetry": 0.79, "isotope": "17O", "quadrupole_coupling_size_MHz": 3.4, "highest_NQR_line_MHz": 0.93}}}, "ground_state": {"method": "r²SCAN", "program": "our DFT code", "energy_above_hull_meV_per_atom": 0, "magnetic_order_without_4f_moments": "none"}, "notes_on_the_results": {"notes": ["In 10²¹ V/m², Vzz comes out as −9.11 (asymmetry 0.47) at Tm. That isn't given as a value, since the 4f electrons are frozen as a round shell, which leaves out their own gradient.", "By Löwdin's projections, B's p orbital along the axis of Vzz holds 0.54 electrons, and the two across it 0.64 each on average. These counts move charge from anions to cations, so they compare only between sites with like neighbours, and to about 0.03 electron. In our tests an imbalance of under 0.2 electron followed the gradient poorly.", "Where the asymmetry is near 1, Vzz's sign and axis say little."]}, "run_times": {"this_property": ["Our DFT code, r²SCAN single point with electric field gradients (34 atoms, 100 k-points): 16 s on 16 vCPUs (AMD EPYC).", "Our DFT code, r²SCAN single point (34 atoms, 100 k-points): 26 s on 16 vCPUs (AMD EPYC).", "Together these used 11 vCPU-minutes."]}}